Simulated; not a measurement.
{"formula": "LiLaTe2", "space_group": "Pmmn", "property": "band gap", "method": {"name": "HSE06, without phonons or spin–orbit coupling, but for the values that name the coupling", "program": "dft", "known_error": "In our tests on 150 semiconductors to which it gave 1 to 4 eV, HSE06 missed the measured gap by 0.3 eV on average, and was up to about 1 eV too narrow in ionic ones."}, "notes": ["HSE06's band edges were sought on its k-mesh, at points where the ground state's bands lie at or near their edges, and where its own levels pointed to a narrower gap. So a place that symmetry doesn't fix is usually taken from those bands, and is only rough.", "The change that spin–orbit coupling makes to the gap is from HSE06 made self-consistent with it.", "In our tests on 16 gaps under 4 eV, HSE06 with the coupling was 0.2 eV narrower than measured on average, and it can be 1 eV narrower in an ionic crystal.", "Coordinates of k are in the reciprocal axes of the conventional cell."], "structure": {"origin_choice": 2, "cell": {"a": 4.32, "b": 4.721, "c": 12.139}, "sites": [["Li", "2a", 0.25, 0.25, 0.014], ["La", "2a", 0.25, 0.25, 0.6707], ["Te", "2a", 0.25, 0.25, 0.3978], ["Te", "2b", 0.25, 0.75, 0.1306]], "relaxed_in": "r²SCAN+rVV10", "starting_structure": "a calculated one from the Alexandria database"}, "values": {"band_gap_eV": 1.21, "gap_type": "indirect", "valence_top_at": "near k = (0.2, 0.12, 0.5)", "conduction_bottom_at": "zone-boundary point k = (0, 0, 0.5)", "least_direct_gap_eV": 1.33, "least_direct_gap_at": "zone-boundary point k = (0, 0, 0.5)", "band_gap_with_spin_orbit_eV": 1.11, "least_direct_gap_with_spin_orbit_eV": 1.16}, "ground_state": {"method": "r²SCAN+rVV10", "program": "dft", "energy_above_hull_meV_per_atom": 24, "band_gap_eV": 0.96, "band_gap_with_spin_orbit_eV": 0.91, "magnetic_order": "none"}, "run_times": {"this_property": ["HSE06 single point with band energies, 2 runs (8 atoms): 10 s (72 k-points, bands at 2 k-points) and 10 s (18 k-points, bands at 3 k-points) on 16 vCPUs.", "HSE06+SOC single point with band energies (8 atoms, 18 k-points, bands at 3 k-points): 72 s on 16 vCPUs (Intel Xeon).", "Together these used 25 vCPU-minutes."]}}